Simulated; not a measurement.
{"formula": "NbNiRu2", "space_group": "P4/mmm", "property": "optical response and colour of a metal", "method": {"name": "r²SCAN", "program": "dft", "known_error": "In our tests on 21 metals, its reflectance near 633 nm missed the measured one by 4 percentage points in the median, but by 19 to 28 in copper, TiN and AuAl₂, and in an earlier test by 38 in VN."}, "notes": ["The spectrum is that of independent particles, without local fields or spin–orbit coupling. The free electrons' damping isn't calculated, but taken as 0.1 eV. The transitions between bands are smeared by 0.1 eV, and their lifetimes, which would smooth peaks and dips, are left out.", "A reflectance is a flat surface's at normal incidence, and the colour is that of its mirror reflection in daylight. They and ε are means over polarisations. The film is free-standing and has that mean ε, and the sunlight is AM1.5G. The sphere is far smaller than the wavelength, and a value for a range is a mean over photon energy.", "The lowest plasmon is taken as the first energy at which ε₁ rises through zero with an ε₂ under 2, or under 5 if that zero is sharp. The strongest peak of energy loss can lie far higher. Over 8 eV ε₁ often grazes zero, so the plasmon can be many eV wide, and another zero could have counted. Its energy hasn't been tested against measurement."], "values": {"unscreened_plasma_energy_of_free_electrons_eV": 6.18, "least_unscreened_plasma_energy_over_polarisations_eV": 5.78, "polarisation_of_plasmon_and_onset": "none, as they are those of the mean ε", "lowest_plasmon_eV": 10.05, "interband_onset_eV": null, "reflectance_percent": {"450 nm": 67, "550 nm": 66, "633 nm": 66, "650 nm": 66}, "permittivity_at_633_nm": {"ε1": 0.97, "ε2": 47}, "interband_ε2": {"0.5 eV": 70, "0.75 eV": 46, "1 eV": 43, "1.25 eV": 46, "1.5 eV": 39, "2 eV": 46, "3 eV": 26, "5 eV": 10}, "colour_CIELAB": {"L*": 85, "a*": 0, "b*": -1, "C*": 1}, "sunlight_absorbed_by_an_opaque_piece_percent": 33, "daylight_through_a_10_nm_film_percent": 8, "width_of_hyperbolic_range_eV": 0.0, "absorption_of_a_small_sphere_in_water_um2_per_um3": {"400 to 700 nm": 7.1, "700 to 1350 nm": 3.1}, "mean_interband_ε2_from_800_to_2500_nm": 47}, "structure": {"cell": {"a": 3.836, "c": 3.721}, "sites": [["Nb", "1a", 0, 0, 0], ["Ni", "1c", 0.5, 0.5, 0], ["Ru", "2e", 0, 0.5, 0.5]], "relaxed_in": "r²SCAN", "starting_structure": "a calculated one from the Alexandria database"}, "ground_state": {"method": "r²SCAN", "program": "dft", "energy_above_hull_meV_per_atom": 0, "magnetic_order": "none"}, "notes_on_the_results": {"notes": ["The free electrons' plasma energy is 6.18 eV (6.4 across c and 5.8 along c). The mean ε₁ first rises through zero at 1.08 eV, but with an ε₂ of 46 that is too damped to count as a plasmon. The lowest zero that is sharp, or has little loss, is the plasmon at 10.05 eV.", "The mean ε₂ of the transitions between bands is already over 1 at 0.3 eV, the lowest energy that is looked at, so no onset is given. A clear window, in which it stays under 1 just above the plasmon, is looked for only where the plasmon lies under 5 eV.", "At 633 nm, by axis, ε is 3.9 + 44i across c and −4.8 + 55i along c. Depending on the polarisation, it reflects 64% across c and 70% along c, a contrast of 6 points.", "The absorption of a small sphere of it in water has no strong, clear peak between 0.5 and 5 eV, but rises to 33 μm² per μm³ by 5 eV. The sphere's plasmon needs ε₁ near −3.5 and a small ε₂.", "From 0.83 eV to 1.47 eV, ε₁ is negative for one polarisation and positive for another, and that is the widest of several such stretches. But to count as hyperbolic it has to be larger in size than ε₂ in both, and no such range is 0.05 eV wide. Within that stretch it comes nearest at 1.04 eV, where ε is −12 + 43i across c and 14 + 52i along c."]}, "run_times": {"this_property": ["r²SCAN single point with independent-particle optics (4 atoms, 1,024 k-points, 71 bands, k·p interpolation between the k-points): 65 s on 4 vCPUs (AMD EPYC)."]}}